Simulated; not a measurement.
{"series": "Crystals of Al and Zr", "what_changes": "the composition, and with it the structure", "about": "These values are gathered from the members' own records, and the series may have further members that aren't given here. A pair of members is compared in the methods that have both. The methods disagree on it if two put it in opposite orders, each by more than any stated margin, and it's otherwise too close to tell if one is within that margin. Signs are counted likewise. A percentage is null where the mean size is within the margin. Agreement between methods doesn't show that they're right.", "quantities": [{"quantity": "the static energy of formation from the elements, in eV an atom", "methods_and_checks": ["Plane-wave PAW DFT, with no Hubbard U or spin–orbit coupling. rev-vdW-DF2 made the structures, and the other functionals are single points on those. Each energy had a search for lower electronic states, and is extrapolated to no smearing. optB88-vdW is close kin to rev-vdW-DF2, so their agreement shows little, and RPBE has no dispersion, which leaves layered and molecular crystals strained or unbound. Against 26 measured enthalpies of formation of silicides and aluminides, the mean absolute error was 0.032 eV an atom (5.9% of the mean size) in rev-vdW-DF2, 0.046 (8.6%) in r²SCAN+rVV10, 0.049 (9.1%) in optB88-vdW and 0.026 (4.8%) in RPBE. In rev-vdW-DF2, 226 differences between them of over 0.1 eV an atom (0.29 on average) were 15% off, and 100% had the right sign. So rev-vdW-DF2 met our pass mark (0.07 eV an atom and 15%, with differences under 50% off and 85% right in sign). Other solids weren't checked."], "members": [{"member": "ZrAl3 in I4/mmm (139)", "rev-vdW-DF2": -0.498, "r²SCAN+rVV10": -0.535, "optB88-vdW": -0.497, "RPBE": -0.481}, {"member": "ZrAl2 in P6_3/mmc (194)", "rev-vdW-DF2": -0.541, "r²SCAN+rVV10": -0.619, "optB88-vdW": -0.537, "RPBE": -0.535}, {"member": "Zr2Al3 in Fdd2 (43)", "rev-vdW-DF2": -0.526, "r²SCAN+rVV10": -0.583, "optB88-vdW": -0.527, "RPBE": -0.518}, {"member": "ZrAl in Cmcm (63)", "rev-vdW-DF2": -0.472, "r²SCAN+rVV10": -0.53, "optB88-vdW": -0.474, "RPBE": -0.471}, {"member": "Zr5Al4 in P6_3/mcm (193)", "rev-vdW-DF2": -0.426, "r²SCAN+rVV10": -0.468, "optB88-vdW": -0.426, "RPBE": -0.417}, {"member": "Zr4Al3 in P6/mmm (191)", "rev-vdW-DF2": -0.469, "r²SCAN+rVV10": -0.528, "optB88-vdW": -0.466, "RPBE": -0.462}, {"member": "Zr3Al2 in P4_2/mnm (136)", "rev-vdW-DF2": -0.4, "r²SCAN+rVV10": -0.453, "optB88-vdW": -0.401, "RPBE": -0.403}, {"member": "Zr5Al3 in I4/mcm (140)", "rev-vdW-DF2": -0.376, "r²SCAN+rVV10": -0.438, "optB88-vdW": -0.378, "RPBE": -0.378}, {"member": "Zr2Al in P6_3/mmc (194)", "rev-vdW-DF2": -0.366, "r²SCAN+rVV10": -0.406, "optB88-vdW": -0.366, "RPBE": -0.357}, {"member": "Zr3Al in Pm-3m (221)", "rev-vdW-DF2": -0.312, "r²SCAN+rVV10": -0.325, "optB88-vdW": -0.311, "RPBE": -0.293}], "agreement": {"margin": 0.01, "all methods": {"on_each_member's_sign": {"agree": 10, "disagree": 0}, "on_each_pair's_order": {"agree": 40, "disagree": 0, "too_close_to_tell": 5}}, "r²SCAN+rVV10 against rev-vdW-DF2": {"on_each_member's_sign": {"agree": 10, "disagree": 0}, "on_each_pair's_order": {"agree": 41, "disagree": 0, "too_close_to_tell": 4}, "mean_difference": -0.0499, "mean_absolute_difference_as_percent_of_the_mean_size": 11.4, "mean_absolute_difference_in_changes_between_members_as_percent_of_their_mean_size": 22.4}, "optB88-vdW against rev-vdW-DF2": {"on_each_member's_sign": {"agree": 10, "disagree": 0}, "on_each_pair's_order": {"agree": 42, "disagree": 0, "too_close_to_tell": 3}, "mean_difference": 0.0003, "mean_absolute_difference_as_percent_of_the_mean_size": 0.3, "mean_absolute_difference_in_changes_between_members_as_percent_of_their_mean_size": 2.6}, "RPBE against rev-vdW-DF2": {"on_each_member's_sign": {"agree": 10, "disagree": 0}, "on_each_pair's_order": {"agree": 42, "disagree": 0, "too_close_to_tell": 3}, "mean_difference": 0.0071, "mean_absolute_difference_as_percent_of_the_mean_size": 1.8, "mean_absolute_difference_in_changes_between_members_as_percent_of_their_mean_size": 9.4}}}]}